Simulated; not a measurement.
{"formula": "Bi3Te2Se", "space_group": "P-3m1", "property": "plasma frequency and Fermi velocity", "method": {"name": "r²SCAN+rVV10", "program": "The DFT code and BoltzTraP2 26.3.1", "known_error": "In our tests on 28 metals, its plasma frequencies missed the measured ones by 13% in the median and were mostly too high, most of all in the magnets Fe and FeSn, at 1.7 and 2.6 times the measured."}, "notes": ["BoltzTraP2 interpolated the bands from 10019 irreducible k-points. The sums over the Fermi surface are at 300 K, without spin–orbit coupling. The plasma frequency is Drude's, unscreened. All electrons are taken to have one mean free path λ, which isn't calculated. Correlations that make electrons heavier are left out."], "caution": "Some of these results are doubtful; see the notes after them.", "structure": {"cell": {"a": 4.354, "c": 24.275}, "sites": [["Bi", "2c", 0, 0, 0.112], ["Bi", "2d", "1/3", "2/3", 0.2816], ["Bi", "2d", "1/3", "2/3", 0.5347], ["Te", "2c", 0, 0, 0.3538], ["Te", "2d", "1/3", "2/3", 0.8026], ["Se", "2d", "1/3", "2/3", 0.0535]], "relaxed_in": "r²SCAN+rVV10", "starting_structure": "a calculated one from the Open Quantum Materials Database"}, "values": {"plasma_frequency_eV": 0.46, "rms_fermi_velocity_1e5_m_per_s": 3.41, "resistivity_times_mean_free_path_1e-16_ohm_m2": 858, "lowest_plasma_frequency_eV": 0.14, "highest_plasma_frequency_eV": 0.55, "resistivity_times_mean_free_path_along_best_axis_1e-16_ohm_m2": 597, "resistivity_times_mean_free_path_along_worst_axis_1e-16_ohm_m2": null}, "ground_state": {"method": "r²SCAN+rVV10", "program": "dft", "energy_above_hull_meV_per_atom": 32, "magnetic_order": "none"}, "notes_on_the_results": {"notes": ["The plasma frequency is 0.55 eV in the ab plane and 0.14 along c, with a root mean square of 0.46. On their own k-mesh, these sums have 0.023 states per eV and atom at the Fermi level.", "The resistivity times λ is 597 × 10⁻¹⁶ Ω m² in the ab plane and 6700 along c, with a harmonic mean of 858. A product of over 999 isn't given as a value, since it is only rough, and the k-mesh's noise can make it far too low.", "A plasma frequency under 0.2 eV may be mostly the k-mesh's noise.", "In this method it has few carriers, whose number rests on a slight overlap of the bands, so these figures are only rough.", "The remaining notes are on the crystal's structure and ground state.", "Another structure of this formula, one from OQMD in space group P-3m1 too but with its atoms arranged differently, lies 31 meV per atom below the crystal.", "The ground state's bands, in r²SCAN+rVV10, touch or overlap only slightly, and that functional can close a real gap.", "Spin–orbit coupling takes the ground state's density of states at the Fermi level from 0.03 to 0.08 per eV per atom."]}, "run_times": {"this_property": ["r²SCAN+rVV10 single point with band energies, 21 runs (12 atoms, 98 k-points): from 9 s (bands at 32 k-points) to 1.8 min (bands at 1,431 k-points) on 16 vCPUs, summing to 19 min.", "BoltzTraP2, band interpolation and Boltzmann transport, 5 runs (12 atoms): from 2 s (4 bands, 32 irreducible k-points) to 8 s (5 bands, 1,117 irreducible k-points) on 4 vCPUs (Intel Xeon), summing to 17 s.", "BoltzTraP2, band interpolation and Boltzmann transport, 2 runs (12 atoms, 5 bands): 34 s (3,186 irreducible k-points) and 6.5 min (10,019 irreducible k-points) on 32 vCPUs (AMD EPYC).", "Together these used 8.8 vCPU-hours."]}}